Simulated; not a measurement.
{"formula": "Na3MnH7", "space_group": "Fmm2", "property": "effective masses", "method": {"name": "r²SCAN without spin–orbit coupling or phonons, as the bare bands' conductivity masses, averaged over each edge's carriers at 300 K", "program": "The DFT code and BoltzTraP2 26.3.1", "known_error": "We have no test on magnets or on bands as narrow as its holes', whose masses depend strongly on the functional, and whose real carriers often hop as small polarons."}, "notes": ["A carrier's mass is the harmonic mean over directions.", "The distance to the next band is the least at one k-point, among the states within 0.1 eV of the edge.", "The moments are held in their order, which a real crystal may have lost at 300 K. Another order, even of nearly the same energy, can halve or double a heavy mass.", "Values are capped at 50 mₑ. A heavier mass is only rough, and the interpolation's noise can make it far too light.", "The remaining notes are on the crystal's structure and ground state.", "r²SCAN can choose the wrong magnetic order, or give one to a crystal that really has none."], "caution": "Some of these results are doubtful; see the notes after them.", "structure": {"cell": {"a": 7.596, "b": 7.692, "c": 7.223}, "sites": [["Na", "4a", 0, 0, 0], ["Na", "8b", 0.25, 0.25, 0.233], ["Mn", "4a", 0, 0, 0.4735], ["H", "4a", 0, 0, 0.6956], ["H", "8c", 0, 0.2152, 0.4726], ["H", "8d", 0.1213, 0, 0.2994], ["H", "8d", 0.2013, 0, 0.5295]], "relaxed_in": "r²SCAN", "starting_structure": "a calculated one from the Alexandria database"}, "values": {"electron_mass_mₑ": 1.9, "electron_masses_by_direction_mₑ": {"along c": 1.2, "along b": 1.3, "along a": "over 50"}, "electron_density_of_states_mass_mₑ": 3.2, "effective_density_of_conduction_states_at_300_K_per_cm3": 1.4e+20, "distance_to_the_next_conduction_band_of_its_spin_eV": 1.17, "hole_mass_mₑ": 30, "hole_masses_by_direction_mₑ": {"along b": 17, "along c": 27, "along a": "over 50"}, "hole_density_of_states_mass_mₑ": 15, "effective_density_of_valence_states_at_300_K_per_cm3": 1.4e+21, "distance_to_the_next_valence_band_of_its_spin_eV": 0.72}, "ground_state": {"method": "r²SCAN", "program": "dft", "energy_above_hull_meV_per_atom": 22, "magnetic_order": "antiferromagnetic"}, "notes_on_the_results": {"notes": ["Electrons: 1.16 mₑ along c, 1.32 along b and 360 along a, with a harmonic mean of 1.85. Their density-of-states mass, with all bands and valleys, is 3.16 mₑ. At the edge's own wavevector, the next band of its spin lies 1.17 eV higher. Among the states within 0.1 eV of the edge, that vertical distance is no smaller.", "Holes: 17.3 mₑ along b, 26.6 along c and 200 along a, with a harmonic mean of 30.0. Their density-of-states mass, with all bands and valleys, is 14.8 mₑ. At the edge's own wavevector, the next band of its spin lies 0.75 eV lower. Among the states within 0.1 eV of the edge, that vertical distance falls to about 0.72 eV.", "The gap of these bands, 0.73 eV, is well under HSE06's, 2.70, but HSE06 can overstate the gaps of such compounds, so either may be the nearer.", "The magnetic cell is twice as large as the crystal's primitive cell. That folds the bands, so the next band can be the same one, brought from another wavevector.", "The remaining notes are on the crystal's structure and ground state.", "The crystal lies 22 meV per atom above another structure of this formula, one built by analogy with a form of Na₃RuH₇, in space group P4_2/mnm.", "Without a U, the gap in r²SCAN of a compound with moments on an open d shell can be several times too narrow."]}, "run_times": {"this_property": ["r²SCAN single point with band energies, 5 runs (22 atoms, 192 k-points, spin-polarised): from 19 s (bands at 55 k-points) to 65 s (bands at 111 k-points) on 16 vCPUs (Intel Xeon), summing to 3.5 min.", "BoltzTraP2, band interpolation and Boltzmann transport (22 atoms, 4 bands, 245 irreducible k-points): 3 s on 4 vCPUs (AMD EPYC).", "Together these used 56 vCPU-minutes."]}}